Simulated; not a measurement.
{"formula": "SrB2O4", "space_group": "Pbcn", "property": "lattice thermal conductivity", "of": {"temperature_K": 300}, "method": {"name": "the phonons' Boltzmann equation with three-phonon, four-phonon and isotope scattering, and wave-like tunnelling between branches, on forces from r²SCAN", "program": "The DFT code, and phono3py 4.13, with our own scripts for the force constants, the four-phonon rates and the isotopes' scattering", "known_error": "In our test of r²SCAN near 300 K on 44 crystals that are bonded in three dimensions, it lay typically 13% above single crystals' measured values and 50% above polycrystals', and one in ten was off by a factor of 2. Our first tests had four-phonon rates from the quartic constants alone. With this record's method, on r²SCAN's or r²SCAN+rVV10's forces from the DFT code, 68 crystals' conductivities near 300 K lay a median of 12% above their measured values, and missed them by a factor of 1.3 on average. Most of those have no molecular ion."}, "notes": ["The conductivity is a mean over directions, for the perfect lattice as it is at 0 K, whether or not that survives to this temperature.", "The force constants were fitted to the forces in 50 randomly displaced supercells, with Born charges found by perturbation theory with r²SCAN.", "The strongest bonds set the cubic forces' share, which says little of a loosely held atom.", "The carriers' medians are weighted by the heat that each mode carries, and that of the free path needn't be the product of the other two. These medians follow whichever modes still carry the heat, so more scattering can raise them.", "The carriers' speed along a direction is only its part that way, and the figures that name no direction are of the mean.", "Branches are counted from the lowest at each wavevector.", "The phonons' mesh has 189 wavevectors, and a listed mode's share of the heat is that of all its equivalent wavevectors together. The modes nearest Γ also stand for the longer waves that the mesh misses, so their shares, and those of the lowest frequencies, depend on the mesh.", "Tunnelling between branches is in the conductivity, and is left out of the shares of the heat and of the medians.", "The grains' walls are taken to scatter every phonon. The values by axis within one grain have the bulk crystal's tunnelling.", "An element's sites are numbered in the order in which the structure lists them.", "Wavevectors q are in the reciprocal axes of the conventional cell.", "The remaining notes are on the crystal's structure and ground state.", "A real form can lie above another if it is made at high pressure or temperature. DFT can also misrank two forms, as r²SCAN puts rutile above anatase, and hcp Co above bcc.", "The gap in r²SCAN is typically 20 to 30% too narrow, by our tests."], "structure": {"cell": {"a": 12.033, "b": 4.343, "c": 6.583}, "sites": [["Sr", "4c", 0, 0.2382, 0.25], ["B", "8d", 0.1943, 0.3305, 0.6262], ["O", "8d", 0.091, 0.2364, 0.5944], ["O", "8d", 0.2112, 0.3503, 0.1471]], "relaxed_in": "r²SCAN", "starting_structure": "a measured one from the Crystallography Open Database"}, "values": {"conductivity_W_per_m_K": 5.8, "conductivity_by_axis_W_per_m_K": {"a": 3.4, "b": 11, "c": 2.7}, "isotopically_pure_conductivity_W_per_m_K": 6.1, "conductivity_in_100_nm_grains_W_per_m_K": 5.0, "conductivity_by_axis_within_one_100_nm_grain_W_per_m_K": {"a": 2.7, "b": 10, "c": 1.9}, "frequency_below_which_heat_is_carried_in_100_nm_grains_cm-1": {"50%": 213, "90%": 830}, "percent_of_heat_by_the_lowest_three_branches_in_100_nm_grains": 24, "lattice_thermal_diffusivity_mm2_per_s": 2.8, "isochoric_heat_capacity_MJ_per_m3_K": 2.04, "heat_carriers": {"median_free_path_nm": 7.5, "median_speed_km_per_s": 3.9, "median_lifetime_ps": 2.1, "percent_of_heat_capacity_that_carries_half_the_heat": 5.9}, "heat_carriers_along_the_best_direction": {"median_speed_km_per_s": 4.4, "median_lifetime_ps": 1.2, "percent_of_heat_capacity_that_carries_half_the_heat": 5.3}, "heat_carriers_along_the_worst_direction": {"median_speed_km_per_s": 2.0, "median_lifetime_ps": 10, "percent_of_heat_capacity_that_carries_half_the_heat": 0.32}, "frequency_below_which_heat_is_carried_cm-1": {"50%": 138, "90%": 789}, "percent_of_heat_by_frequency_cm-1": {"0 to 100": 42, "100 to 200": 12, "200 to 300": 2, "300 to 400": 9, "400 to 500": 2, "500 to 600": 10, "600 to 700": 9, "700 to 800": 3, "800 to 900": 3, "900 to 1000": 3, "over 1000": 3}, "percent_of_heat_by_branch": {"1": 13, "2": 9, "3": 9, "4": 6, "5": 1, "6": 1, "7 to 84": 61}, "modes_that_carry_the_most_heat": [{"branch": 3, "at": "q = (0, 0, 1/7)", "equivalent_wavevectors": 2, "frequency_cm-1": 32, "speed_km_per_s": 4.2, "lifetime_ps": 46, "percent_of_heat": 2.8}, {"branch": 3, "at": "q = (1/3, 1/9, 1/7)", "equivalent_wavevectors": 8, "frequency_cm-1": 59, "speed_km_per_s": 3.5, "lifetime_ps": 10, "percent_of_heat": 1.6}, {"branch": 4, "at": "q = (1/3, 0, 1/7)", "equivalent_wavevectors": 4, "frequency_cm-1": 72, "speed_km_per_s": 6.3, "lifetime_ps": 4.9, "percent_of_heat": 1.5}, {"branch": 4, "at": "q = (1/3, 0, 0)", "equivalent_wavevectors": 2, "frequency_cm-1": 68, "speed_km_per_s": 7.1, "lifetime_ps": 5.4, "percent_of_heat": 1.4}, {"branch": 2, "at": "q = (0, 0, 1/7)", "equivalent_wavevectors": 2, "frequency_cm-1": 18, "speed_km_per_s": 2.5, "lifetime_ps": 64, "percent_of_heat": 1.3}, {"branch": 3, "at": "q = (1/3, 1/9, 0)", "equivalent_wavevectors": 4, "frequency_cm-1": 56, "speed_km_per_s": 3.7, "lifetime_ps": 12, "percent_of_heat": 1.3}, {"branch": 1, "at": "q = (1/3, 0, 0)", "equivalent_wavevectors": 2, "frequency_cm-1": 24, "speed_km_per_s": 2.5, "lifetime_ps": 39, "percent_of_heat": 1.2}, {"branch": 1, "at": "q = (1/3, 1/9, 1/7)", "equivalent_wavevectors": 8, "frequency_cm-1": 39, "speed_km_per_s": 2.7, "lifetime_ps": 12, "percent_of_heat": 1.1}], "heat_capacity_weighted_anharmonic_linewidth_percent_of_frequency": 2.4, "cubic_forces_at_classical_thermal_displacements_percent_of_harmonic": 13, "four_phonon_percent_of_heat_carrying_phonons_scattering": 13, "tunnelling_percent_of_conductivity": 5}, "ground_state": {"method": "r²SCAN", "program": "dft", "energy_above_hull_meV_per_atom": 7, "magnetic_order": "none"}, "notes_on_the_results": {"notes": ["The isotopes' scattering is by Tamura's formula, with each atom's density of modes from our own sum over 11,904 wavevectors, in place of phono3py's widths.", "The four-phonon rates are our own sum of the golden rule. Beside the quartic constants, their amplitude has the cubic ones in second order, which cancel much of the quartic term where stiff bonds swing.", "Resonances, which the three-phonon rates already count, are subtracted from the four-phonon ones, and a rate that then falls below zero is set to zero.", "The conductivity along a may not be converged, since the mesh of phonons has no more wavevectors along a than the coarser one that checks it.", "The conductivity would be 17% higher without four-phonon scattering, and 3% lower in the relaxation-time approximation.", "Our own correction for the longest sound waves, which phono3py's mesh samples poorly, gives 8% of the conductivity.", "Tunnelling isn't calculated again for the mean values without four-phonon scattering, with one isotope of each element and in grains, but is held at 0.28 W/(m K).", "By the fitted force constants, the lowest optical mode at Γ is 53 cm⁻¹, moving the atoms mostly along c, with 72% of its kinetic energy on Sr and 26% on O (23% on O1); and the lowest mode of the waves that double the cell, at q = (1/2, 0, 0), is 35 cm⁻¹, moving the atoms mostly along c, with 57% of its kinetic energy on Sr and 34% on O (20% on O1 and 14% on O2). Under 40 cm⁻¹ the fit can be off by tens of cm⁻¹, and can hide a weak instability.", "A separate calculation of its harmonic spectrum, by frozen waves, found no imaginary mode at its own wavevectors.", "The remaining notes are on the crystal's structure and ground state.", "The crystal lies 7 meV per atom above another structure of this formula, one built by analogy with a form of SrB₂S₄, in space group P2_1/c."]}, "run_times": {"this_property": ["Drawing of randomly displaced supercells: 2 s on 4 vCPUs (AMD EPYC).", "r²SCAN single point, 54 runs: from 6 s (84 atoms, 3 k-points) to 29 s (140 atoms, 6 k-points) on 16 vCPUs, summing to 11 min.", "r²SCAN DFPT permittivity and Born charges with their ground state (28 atoms, 24 k-points, further k-points of its own for the field's response): 3 s on one H100 GPU.", "phono3py and our own script, phonon Boltzmann transport with three-phonon scattering and randomly sampled four-phonon processes, after a fit of force constants to given forces (28 atoms, 189 three-phonon q-points): 22 min on 16 vCPUs (AMD EPYC).", "Together these used 8.8 vCPU-hours and 3 s of an H100."]}}